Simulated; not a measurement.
{"material": "In₀.₁₂₅Ga₀.₈₇₅N/In₀.₀₆₂₅Al₀.₃₁₂₅Ga₀.₆₂₅N on GaN(10−10)", "family": "junctions of wurtzite nitrides and oxides", "design": {"substrate": "GaN", "face": "10-10", "first": "In0.125Ga0.875N", "second": "In0.0625Al0.3125Ga0.625N"}, "junction": "In₀.₁₂₅Ga₀.₈₇₅N/In₀.₀₆₂₅Al₀.₃₁₂₅Ga₀.₆₂₅N on GaN(10−10)", "substrate": "GaN", "face": "10-10", "method": "VASP 6.6.1, with our DFT code for larger cells. Each layer is strained to the substrate's lattice and relaxed in r²SCAN+rVV10. Its band edges are HSE06's, plus the shift that spin–orbit coupling gives the valence edge in r²SCAN. In the first layer, the runs without and with the coupling were repeated with a tighter solver, and the shift is from those. A superlattice of the two, relaxed in r²SCAN, lines them up. An alloy's conduction edge is the centre of its lowest unfolded valley. For both layers, our DFT code then relaxed the small cell and several random ones of 256 atoms in r²SCAN+rVV10, under the same strain, and calculated their levels in HSE06. The random cells' mean edges take the place of the small cell's. They are lined up with that cell by the mean potential at their atoms. The two programs' energies are matched at the small cell's highest filled and lowest empty levels, and our DFT code's unfolded weights are scaled to match VASP's in the small cell. The superlattice, the spin–orbit shift and the structures that are shown are the small cell's.", "check_against_measurements": {"summary": "Against ten measured wurtzite junctions, all with GaN or ZnO as one side, changes in the barrier for holes were worse than predicting none. That comes from ScAlN on GaN, which missed a second-hand value (Jin et al., 2020, as quoted by Lonergan et al., 2026) by 0.79 eV. Our DFT code gives the same barrier within 0.01, and the cause is unchecked. Scandium was left out of these rules after that was seen. The other nine missed by 0.07 on average, where their measured barriers average only 0.11 and none is over 0.25, so they miss the bar too. Of four barriers for electrons, two came out at about half the measured value, and one at over twice it. Larger barriers are unchecked, and the gaps weren't scored.", "properties": {"barrier for electrons": {"bar": "missed, with only four measured junctions against the six needed, which were 0.18 eV off on barriers that average 0.33", "least_change_taken_as_resolved": "0.35 eV"}, "barrier for holes": {"bar": "missed, with an error in a change of 0.25 eV, or 0.09 without one junction with scandium, where predicting no change has 0.17 and the bar is half of that", "least_change_taken_as_resolved": "0.35 eV"}}, "failed": {"barrier for holes, counting one junction with scandium, which was then left out of the family": "an error in a change of 0.25 eV, against a bar of 0.09 and 0.17 for predicting no change"}}, "limits": "The atoms are at rest and the interfaces abrupt. Each layer is taken as coherent and uniform, whether or not it could be grown so. This method's gaps are mostly too small, by up to about 0.3 eV in cubic III–V compounds, 0.5 in cubic II–VI ones and 0.9 in ZnO, so it can close a narrow gap that is really open. The random cells' standard errors are only from the scatter between them, and their edges aren't known to have converged with their size. The check against measurements was made without the larger cells or the tighter solver, so it doesn't test those steps.", "definition": "A barrier is the step in energy that a carrier meets in passing from the first layer into the second, as the mean of the superlattice's two interfaces. For electrons it is the second layer's conduction edge less the first's, and for holes the first layer's valence edge less the second's.", "barriers_eV": {"HSE06": {"electrons": 0.429, "holes": 0.3}, "HSE06 with spin–orbit coupling": {"electrons": 0.429, "holes": 0.298}}, "alignment_as_calculated": "of type I, with both carriers in the first layer, though its smaller barrier is near enough to zero for the method's error to change the type", "first_layer": {"material": "In0.125Ga0.875N", "cell": "one special quasirandom structure of 32 atoms, and 6 random cells of 256 for its edges", "unstrained_a_by_Vegards_law_A": 3.227, "mean_strain_in_plane_percent": -1.34, "strain_along_growth_axis_percent": 0.98, "mean_tensile_stress_in_plane_GPa": -5.3, "mean_bond_lengths_A": {"Ga–N": 1.946, "In–N": 2.091}, "band_gap_eV": {"HSE06": 2.802, "HSE06 with spin–orbit coupling": 2.803}, "standard_errors_of_the_random_cells_mean_eV": {"valence_edge": 0.003, "conduction_edge": 0.002, "gap": 0.004}, "small_cells_HSE06_valleys_above_its_own_conduction_edge_eV": {"Γ": [0.0], "U": [2.37, 2.46, 2.37], "M": [3.15, 3.55, 3.15], "K": [3.44]}, "small_cells_r2SCAN_splitting_of_top_two_valence_bands_by_strain_and_its_low_symmetry_eV": 0.09, "small_cells_own_highest_level_above_the_valence_edge_eV": 0.02, "structure_before_relaxing": {"cell_A": [[10.362, 0.0, 0.0], [0.0, 6.364, 0.0], [0.0, -3.182, 5.635]], "symbols": ["In", "N", "Ga", "N", "Ga", "N", "In", "N", "Ga", "N", "Ga", "N", "Ga", "N", "Ga", "N", "Ga", "N", "Ga", "N", "Ga", "N", "Ga", "N", "Ga", "N", "Ga", "N", "Ga", "N", "Ga", "N"], "positions_A": [[1.295, 0.0, 1.878], [3.238, 0.0, 1.878], [3.886, 1.591, 0.939], [0.648, 1.591, 0.939], [1.295, -1.591, 4.696], [3.238, -1.591, 4.696], [3.886, 0.0, 3.756], [0.648, 0.0, 3.756], [1.295, 3.182, 1.878], [3.238, 3.182, 1.878], [3.886, 4.773, 0.939], [0.648, 4.773, 0.939], [1.295, 1.591, 4.696], [3.238, 1.591, 4.696], [3.886, 3.182, 3.756], [0.648, 3.182, 3.756], [6.476, 0.0, 1.878], [8.419, 0.0, 1.878], [9.067, 1.591, 0.939], [5.829, 1.591, 0.939], [6.476, -1.591, 4.696], [8.419, -1.591, 4.696], [9.067, 0.0, 3.756], [5.829, 0.0, 3.756], [6.476, 3.182, 1.878], [8.419, 3.182, 1.878], [9.067, 4.773, 0.939], [5.829, 4.773, 0.939], [6.476, 1.591, 4.696], [8.419, 1.591, 4.696], [9.067, 3.182, 3.756], [5.829, 3.182, 3.756]]}, "structure_after_relaxing": {"cell_A": [[10.362, 0.0, 0.0], [0.0, 6.364, 0.0], [0.0, -3.182, 5.644]], "symbols": ["In", "N", "Ga", "N", "Ga", "N", "In", "N", "Ga", "N", "Ga", "N", "Ga", "N", "Ga", "N", "Ga", "N", "Ga", "N", "Ga", "N", "Ga", "N", "Ga", "N", "Ga", "N", "Ga", "N", "Ga", "N"], "positions_A": [[1.257, -0.0, 1.882], [3.356, -0.0, 1.784], [3.91, 1.598, 0.923], [0.583, 1.696, 0.879], [1.242, -1.6, 4.724], [3.18, -1.683, 4.78], [3.922, 0.0, 3.783], [0.6, 0.0, 3.869], [1.284, 3.182, 1.872], [3.254, 3.182, 1.893], [3.91, 4.765, 0.923], [0.583, 4.668, 0.879], [1.242, 1.6, 4.724], [3.18, 1.683, 4.78], [3.854, 3.182, 3.774], [0.648, 3.182, 3.734], [6.509, 0.0, 1.859], [8.462, 0.0, 1.884], [9.026, 1.614, 0.931], [5.864, 1.597, 0.916], [6.507, -1.613, 4.706], [8.437, -1.611, 4.714], [9.019, -0.0, 3.779], [6.028, -0.0, 3.747], [6.459, 3.182, 1.891], [8.397, 3.182, 1.906], [9.026, 4.75, 0.931], [5.864, 4.767, 0.916], [6.507, 1.613, 4.706], [8.437, 1.611, 4.714], [9.064, 3.182, 3.749], [5.817, 3.182, 3.752]]}}, "second_layer": {"material": "In0.0625Al0.3125Ga0.625N", "cell": "one special quasirandom structure of 32 atoms, and 6 random cells of 256 for its edges", "unstrained_a_by_Vegards_law_A": 3.179, "mean_strain_in_plane_percent": 0.37, "strain_along_growth_axis_percent": -0.2, "mean_tensile_stress_in_plane_GPa": 1.1, "mean_bond_lengths_A": {"Al–N": 1.906, "Ga–N": 1.951, "In–N": 2.091}, "band_gap_eV": {"HSE06": 3.531, "HSE06 with spin–orbit coupling": 3.53}, "standard_errors_of_the_random_cells_mean_eV": {"valence_edge": 0.007, "conduction_edge": 0.004, "gap": 0.01}, "small_cells_HSE06_valleys_above_its_own_conduction_edge_eV": {"Γ": [0.0], "U": [1.9, 1.88, 1.91], "K": [2.61], "M": [2.83, 2.78, 2.84]}, "small_cells_r2SCAN_splitting_of_top_two_valence_bands_by_strain_and_its_low_symmetry_eV": 0.045, "small_cells_own_highest_level_above_the_valence_edge_eV": 0.115, "structure_before_relaxing": {"cell_A": [[10.362, 0.0, 0.0], [0.0, 6.364, 0.0], [0.0, -3.182, 5.494]], "symbols": ["Al", "N", "Ga", "N", "Ga", "N", "Ga", "N", "Ga", "N", "In", "N", "Ga", "N", "Ga", "N", "Al", "N", "Ga", "N", "Al", "N", "Ga", "N", "Ga", "N", "Al", "N", "Al", "N", "Ga", "N"], "positions_A": [[1.295, 0.0, 1.831], [3.238, 0.0, 1.831], [3.886, 1.591, 0.916], [0.648, 1.591, 0.916], [1.295, -1.591, 4.578], [3.238, -1.591, 4.578], [3.886, 0.0, 3.663], [0.648, 0.0, 3.663], [1.295, 3.182, 1.831], [3.238, 3.182, 1.831], [3.886, 4.773, 0.916], [0.648, 4.773, 0.916], [1.295, 1.591, 4.578], [3.238, 1.591, 4.578], [3.886, 3.182, 3.663], [0.648, 3.182, 3.663], [6.476, 0.0, 1.831], [8.419, 0.0, 1.831], [9.067, 1.591, 0.916], [5.829, 1.591, 0.916], [6.476, -1.591, 4.578], [8.419, -1.591, 4.578], [9.067, 0.0, 3.663], [5.829, 0.0, 3.663], [6.476, 3.182, 1.831], [8.419, 3.182, 1.831], [9.067, 4.773, 0.916], [5.829, 4.773, 0.916], [6.476, 1.591, 4.578], [8.419, 1.591, 4.578], [9.067, 3.182, 3.663], [5.829, 3.182, 3.663]]}, "structure_after_relaxing": {"cell_A": [[10.362, 0.0, 0.0], [0.0, 6.364, 0.0], [0.0, -3.182, 5.495]], "symbols": ["Al", "N", "Ga", "N", "Ga", "N", "Ga", "N", "Ga", "N", "In", "N", "Ga", "N", "Ga", "N", "Al", "N", "Ga", "N", "Al", "N", "Ga", "N", "Ga", "N", "Al", "N", "Al", "N", "Ga", "N"], "positions_A": [[1.241, 0.009, 1.838], [3.123, 0.091, 1.888], [3.882, 1.579, 0.932], [0.646, 1.555, 0.924], [1.294, -1.587, 4.579], [3.264, -1.589, 4.576], [3.893, 0.011, 3.65], [0.636, -0.01, 3.631], [1.243, 3.174, 1.835], [3.188, 3.089, 1.884], [3.915, 4.783, 0.923], [0.607, 4.812, 0.936], [1.245, 1.589, 4.569], [3.183, 1.587, 4.473], [3.894, 3.169, 3.662], [0.626, 3.194, 3.674], [6.523, 0.009, 1.837], [8.414, -0.024, 1.814], [9.057, 1.585, 0.905], [5.868, 1.55, 0.905], [6.456, -1.59, 4.579], [8.354, -1.587, 4.579], [9.046, -0.006, 3.665], [5.892, 0.006, 3.658], [6.524, 3.167, 1.835], [8.474, 3.211, 1.81], [9.047, 4.785, 0.913], [6.033, 4.809, 0.897], [6.522, 1.588, 4.567], [8.418, 1.59, 4.608], [9.046, 3.191, 3.674], [5.877, 3.173, 3.702]]}}, "superlattice_before_relaxing": {"cell_A": [[10.362, 0.0, 0.0], [0.0, 6.364, 0.0], [0.0, 0.0, 22.278]], "symbols": ["In", "N", "Ga", "N", "Ga", "N", "In", "N", "Ga", "N", "Ga", "N", "Ga", "N", "Ga", "N", "Ga", "N", "Ga", "N", "Ga", "N", "Ga", "N", "Ga", "N", "Ga", "N", "Ga", "N", "Ga", "N", "In", "N", "Ga", "N", "Ga", "N", "In", "N", "Ga", "N", "Ga", "N", "Ga", "N", "Ga", "N", "Ga", "N", "Ga", "N", "Ga", "N", "Ga", "N", "Ga", "N", "Ga", "N", "Ga", "N", "Ga", "N", "Al", "N", "Ga", "N", "Ga", "N", "Ga", "N", "Ga", "N", "In", "N", "Ga", "N", "Ga", "N", "Al", "N", "Ga", "N", "Al", "N", "Ga", "N", "Ga", "N", "Al", "N", "Al", "N", "Ga", "N", "Al", "N", "Ga", "N", "Ga", "N", "Ga", "N", "Ga", "N", "In", "N", "Ga", "N", "Ga", "N", "Al", "N", "Ga", "N", "Al", "N", "Ga", "N", "Ga", "N", "Al", "N", "Al", "N", "Ga", "N"], "positions_A": [[1.257, 6.364, 1.882], [3.356, 6.364, 1.784], [3.91, 1.598, 0.923], [0.583, 1.696, 0.879], [1.242, 4.764, 4.724], [3.18, 4.681, 4.78], [3.922, 0.0, 3.783], [0.6, 0.0, 3.869], [1.284, 3.182, 1.872], [3.254, 3.182, 1.893], [3.91, 4.765, 0.923], [0.583, 4.668, 0.879], [1.242, 1.6, 4.724], [3.18, 1.683, 4.78], [3.854, 3.182, 3.774], [0.648, 3.182, 3.734], [6.509, 0.0, 1.859], [8.462, 0.0, 1.884], [9.026, 1.614, 0.931], [5.864, 1.597, 0.916], [6.507, 4.751, 4.706], [8.437, 4.753, 4.714], [9.019, 6.364, 3.779], [6.028, 6.364, 3.747], [6.459, 3.182, 1.891], [8.397, 3.182, 1.906], [9.026, 4.75, 0.931], [5.864, 4.767, 0.916], [6.507, 1.613, 4.706], [8.437, 1.611, 4.714], [9.064, 3.182, 3.749], [5.817, 3.182, 3.752], [1.257, 3.182, 7.526], [3.356, 3.182, 7.428], [3.91, 4.78, 6.567], [0.583, 4.878, 6.523], [1.242, 1.582, 10.368], [3.18, 1.499, 10.424], [3.922, 3.182, 9.427], [0.6, 3.182, 9.513], [1.284, -0.0, 7.516], [3.254, 6.364, 7.537], [3.91, 1.583, 6.567], [0.583, 1.486, 6.523], [1.242, 4.782, 10.368], [3.18, 4.865, 10.424], [3.854, 0.0, 9.417], [0.648, 0.0, 9.378], [6.509, 3.182, 7.503], [8.462, 3.182, 7.528], [9.026, 4.796, 6.575], [5.864, 4.779, 6.56], [6.507, 1.569, 10.35], [8.437, 1.571, 10.358], [9.019, 3.182, 9.423], [6.028, 3.182, 9.391], [6.459, 0.0, 7.535], [8.397, -0.0, 7.55], [9.026, 1.568, 6.575], [5.864, 1.585, 6.56], [6.507, 4.795, 10.35], [8.437, 4.793, 10.358], [9.064, 6.364, 9.393], [5.817, -0.0, 9.396], [1.241, 0.009, 13.126], [3.123, 0.091, 13.175], [3.882, 1.579, 12.22], [0.646, 1.555, 12.211], [1.294, 4.777, 15.866], [3.264, 4.775, 15.864], [3.893, 0.011, 14.938], [0.636, 6.354, 14.919], [1.243, 3.174, 13.123], [3.188, 3.089, 13.172], [3.915, 4.783, 12.211], [0.607, 4.812, 12.224], [1.245, 1.589, 15.857], [3.183, 1.587, 15.761], [3.894, 3.169, 14.95], [0.626, 3.194, 14.962], [6.523, 0.009, 13.125], [8.414, 6.34, 13.102], [9.057, 1.585, 12.193], [5.868, 1.55, 12.193], [6.456, 4.774, 15.867], [8.354, 4.777, 15.867], [9.046, 6.358, 14.953], [5.892, 0.006, 14.945], [6.524, 3.167, 13.123], [8.474, 3.211, 13.098], [9.047, 4.785, 12.201], [6.033, 4.809, 12.185], [6.522, 1.588, 15.855], [8.418, 1.59, 15.896], [9.046, 3.191, 14.961], [5.877, 3.173, 14.99], [1.241, 3.191, 18.621], [3.123, 3.273, 18.671], [3.882, 4.761, 17.715], [0.646, 4.737, 17.707], [1.294, 1.595, 21.362], [3.264, 1.593, 21.359], [3.893, 3.193, 20.433], [0.636, 3.172, 20.414], [1.243, 6.356, 18.618], [3.188, 6.271, 18.667], [3.915, 1.601, 17.706], [0.607, 1.63, 17.719], [1.245, 4.771, 21.352], [3.183, 4.769, 21.256], [3.894, 6.351, 20.445], [0.626, 0.012, 20.457], [6.523, 3.191, 18.62], [8.414, 3.158, 18.597], [9.057, 4.767, 17.688], [5.868, 4.732, 17.688], [6.456, 1.592, 21.362], [8.354, 1.595, 21.362], [9.046, 3.176, 20.448], [5.892, 3.188, 20.441], [6.524, 6.349, 18.618], [8.474, 0.029, 18.593], [9.047, 1.603, 17.696], [6.033, 1.627, 17.68], [6.522, 4.77, 21.35], [8.418, 4.772, 21.391], [9.046, 0.009, 20.457], [5.877, 6.355, 20.485]]}, "superlattice_after_relaxing": {"cell_A": [[10.362, 0.0, 0.0], [0.0, 6.364, 0.0], [0.0, 0.0, 22.278]], "symbols": ["In", "N", "Ga", "N", "Ga", "N", "In", "N", "Ga", "N", "Ga", "N", "Ga", "N", "Ga", "N", "Ga", "N", "Ga", "N", "Ga", "N", "Ga", "N", "Ga", "N", "Ga", "N", "Ga", "N", "Ga", "N", "In", "N", "Ga", "N", "Ga", "N", "In", "N", "Ga", "N", "Ga", "N", "Ga", "N", "Ga", "N", "Ga", "N", "Ga", "N", "Ga", "N", "Ga", "N", "Ga", "N", "Ga", "N", "Ga", "N", "Ga", "N", "Al", "N", "Ga", "N", "Ga", "N", "Ga", "N", "Ga", "N", "In", "N", "Ga", "N", "Ga", "N", "Al", "N", "Ga", "N", "Al", "N", "Ga", "N", "Ga", "N", "Al", "N", "Al", "N", "Ga", "N", "Al", "N", "Ga", "N", "Ga", "N", "Ga", "N", "Ga", "N", "In", "N", "Ga", "N", "Ga", "N", "Al", "N", "Ga", "N", "Al", "N", "Ga", "N", "Ga", "N", "Al", "N", "Al", "N", "Ga", "N"], "positions_A": [[1.251, 6.365, 1.841], [3.358, 6.369, 1.724], [3.931, 1.627, 0.905], [0.59, 1.716, 0.847], [1.255, 4.764, 4.719], [3.193, 4.688, 4.758], [3.92, 0.002, 3.736], [0.619, 0.0, 3.849], [1.288, 3.183, 1.873], [3.26, 3.181, 1.901], [3.936, 4.74, 0.929], [0.586, 4.649, 0.852], [1.252, 1.602, 4.717], [3.19, 1.679, 4.749], [3.867, 3.183, 3.768], [0.654, 3.184, 3.733], [6.522, 0.002, 1.837], [8.48, 0.001, 1.879], [9.024, 1.624, 0.926], [5.886, 1.605, 0.888], [6.514, 4.756, 4.695], [8.446, 4.757, 4.712], [9.036, 6.364, 3.772], [6.031, 6.364, 3.727], [6.471, 3.181, 1.887], [8.407, 3.182, 1.918], [9.021, 4.741, 0.925], [5.888, 4.76, 0.892], [6.517, 1.609, 4.693], [8.448, 1.608, 4.711], [9.072, 3.183, 3.753], [5.828, 3.183, 3.746], [1.258, 3.182, 7.567], [3.358, 3.174, 7.402], [3.915, 4.779, 6.548], [0.597, 4.869, 6.525], [1.257, 1.546, 10.404], [3.201, 1.471, 10.425], [3.929, 3.154, 9.401], [0.603, 3.165, 9.576], [1.291, 0.005, 7.502], [3.261, 6.379, 7.484], [3.919, 1.589, 6.528], [0.593, 1.499, 6.52], [1.199, 4.814, 10.378], [3.113, 4.874, 10.237], [3.862, 0.008, 9.347], [0.639, 0.016, 9.357], [6.519, 3.182, 7.504], [8.475, 3.184, 7.534], [9.038, 4.794, 6.572], [5.87, 4.776, 6.552], [6.501, 1.557, 10.361], [8.436, 1.564, 10.351], [9.025, 3.176, 9.435], [6.043, 3.184, 9.403], [6.467, 0.0, 7.518], [8.402, -0.001, 7.537], [9.036, 1.571, 6.572], [5.874, 1.589, 6.549], [6.561, 4.803, 10.341], [8.499, 4.799, 10.387], [9.065, 6.369, 9.376], [5.83, -0.007, 9.381], [1.238, 0.007, 13.163], [3.115, 0.08, 13.218], [3.865, 1.553, 12.242], [0.637, 1.535, 12.246], [1.285, 4.777, 15.872], [3.256, 4.772, 15.885], [3.89, 0.009, 14.968], [0.621, 6.355, 14.942], [1.238, 3.173, 13.123], [3.186, 3.096, 13.161], [3.881, 4.804, 12.181], [0.605, 4.828, 12.251], [1.24, 1.589, 15.865], [3.182, 1.593, 15.787], [3.885, 3.173, 14.953], [0.618, 3.193, 14.964], [6.511, 0.006, 13.147], [8.398, 6.336, 13.106], [9.059, 1.574, 12.198], [5.849, 1.544, 12.228], [6.448, 4.773, 15.878], [8.345, 4.774, 15.869], [9.032, 6.359, 14.96], [5.886, 0.005, 14.963], [6.511, 3.171, 13.13], [8.464, 3.211, 13.086], [9.056, 4.792, 12.207], [6.0, 4.815, 12.212], [6.509, 1.59, 15.867], [8.406, 1.591, 15.901], [9.035, 3.189, 14.959], [5.87, 3.175, 14.998], [1.234, 3.196, 18.604], [3.115, 3.288, 18.698], [3.879, 4.766, 17.735], [0.636, 4.743, 17.706], [1.284, 1.627, 21.331], [3.25, 1.612, 21.362], [3.893, 3.205, 20.458], [0.627, 3.184, 20.371], [1.235, 6.354, 18.632], [3.182, 6.259, 18.719], [3.9, 1.598, 17.747], [0.603, 1.627, 17.723], [1.283, 4.737, 21.34], [3.244, 4.751, 21.41], [3.886, 6.341, 20.51], [0.631, -0.001, 20.481], [6.515, 3.192, 18.621], [8.404, 3.156, 18.595], [9.048, 4.768, 17.692], [5.864, 4.736, 17.698], [6.462, 1.603, 21.355], [8.353, 1.599, 21.37], [9.038, 3.181, 20.444], [5.881, 3.184, 20.431], [6.517, 6.353, 18.634], [8.471, 0.031, 18.605], [9.041, 1.602, 17.7], [6.019, 1.626, 17.689], [6.464, 4.762, 21.358], [8.354, 4.767, 21.365], [9.042, 0.003, 20.474], [5.866, 6.362, 20.501]]}, "run_times": ["r²SCAN+rVV10 relaxation of the 32-atom cell in our DFT code, 2 runs (32 atoms): 16 to 20 s each on 16 vCPUs (AMD EPYC).", "HSE06 levels of the 32-atom cell in our DFT code, 2 runs (32 atoms): 20 to 34 s each on 16 vCPUs (AMD EPYC).", "r²SCAN+rVV10 relaxation of a random cell of 256 atoms in our DFT code, 12 runs (256 atoms): 173 to 318 s each on 32 vCPUs (AMD EPYC, Intel Xeon).", "HSE06 levels of a random cell of 256 atoms in our DFT code, 12 runs (256 atoms): 12 to 21 s each on one H200."]}